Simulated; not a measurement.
{"formula": "Ba2Cu(PO4)2", "space_group": "C2/m", "property": "band gap", "method": {"name": "HSE06, without phonons or spin–orbit coupling", "program": "dft", "known_error": "In our tests on nine magnetic oxides of copper, HSE06's gap was always wider than the measured one, by 1.4 eV on average."}, "notes": ["Whether the gap is direct is judged in the zone of the magnetic cell, which is twice as large as the crystal's primitive cell and folds its bands.", "Excitations within a partly filled d shell can absorb light far below this gap.", "The remaining notes are on the crystal's structure and ground state.", "r²SCAN can choose the wrong magnetic order, or give one to a crystal that really has none."], "values": {"band_gap_eV": 4.16, "gap_type": "indirect", "least_direct_gap_eV": 4.21, "sizes_of_the_largest_moments_within_atomic_spheres_μB": {"Cu": 0.76}}, "structure": {"cell": {"a": 12.2, "b": 5.142, "c": 6.896, "beta": 105.62}, "sites": [["Ba", "4i", 0.3262, 0, 0.2855], ["Cu", "2a", 0, 0, 0], ["P", "4i", 0.3673, 0, 0.7987], ["O", "4i", 0.2456, 0, 0.6581], ["O", "4i", 0.4539, 0, 0.6769], ["O", "8j", 0.1215, 0.2561, 0.0622]], "relaxed_in": "r²SCAN", "starting_structure": "a calculated one from the Open Quantum Materials Database"}, "ground_state": {"method": "r²SCAN", "program": "dft", "energy_above_hull_meV_per_atom": 0, "band_gap_eV": 1.89, "magnetic_order": "antiferromagnetic"}, "notes_on_the_results": {"notes": ["The remaining notes are on the crystal's structure and ground state.", "The crystal's relaxation began in space group P-1 with 13 atoms in the primitive cell, and ended within 0.03 Å of the higher symmetry of space group C2/m."]}, "run_times": {"this_property": ["HSE06 single point with band energies (26 atoms, 18 k-points, bands at 8 k-points, spin-polarised): 84 s on 16 vCPUs (AMD EPYC)."]}}